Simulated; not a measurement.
{"material": "amorphous SiO₂/largely crystalline HfO₂ with an oxide layer of Hg, at 3.6×10¹⁴ cations/cm²", "family": "thinner and thicker dipole layers between amorphous silica and largely crystalline hafnia", "design": {"dopant": "Hg", "codopant": null, "share": 50, "cations": 4}, "added_cations_1e14_per_cm2": {"Hg": 3.63}, "method": "Learned potentials made this structure. NEP89 quenched the two films, and PET-MAD relaxed them, and then, with every mass set to 25 u, melted the middle of the stack at 5000 K, held it at 3200 K for 4.5 ps, cooled it to 1400 K in 9 ps and then to 100 K, and relaxed it. r²SCAN at 500 eV (PAW, Γ point, dipole correction) then relaxed it for up to 12 steps, towards 0.12 eV/Å. Atoms tagged 0 stayed where the potentials put them, and those tagged 2 moved as one body. The undoped stacks' and crystalline oxides' values were calculated beforehand in the DFT code, with the same PAW files. A threshold shift is the vacuum step of a blank, which is the same stack with a layer of HfO₂, less this stack's. The blank's layer has as many cations as this one. What HSE06 adds to the blank is taken from a blank with eight. No cell was tested for whether bonds still join the silica to the hafnia.", "check_against_measurements": "At this dose the method failed its check. With La, Al and Y, mean shifts from the blank were 0.165 V off, where predicting no shift gives 0.166, though the three came out in the measured order. From the stack with no layer, which wasn't the check's zero, they were 0.05 V off. The measured values were interpolated or scaled from other doses, and the other elements and quantities are unchecked at this one. No measured shift was compared for Hg.", "limits": "There is no silicon channel, gate metal or fixed charge, and the layer was put at the interface by hand. The potentials have no explicit long-range electrostatics. PET-MAD's energies favour large dipoles more than r²SCAN's do, so it probably exaggerates differences between layers. The slab's free faces can set its gap. The melt's height is fixed by an assumed volume for each oxide, which the added thickness mostly repeats.", "note": "This is one small glass. Its step scatters from glass to glass by 0.6 to 1.2 V, depending on the layer, so only the mean of many is a prediction. A state's shares are as the DFT code divides it among the atoms, and another division would give other shares.", "zero_of_the_shifts": "The blank only adds HfO₂ to HfO₂, which should shift nothing, yet its vacuum step lies 0.21 ± 0.05 V from that of the stack with no layer, for an unknown cause. So the zero of these shifts is unsure by about that much, and those from the blank were mostly more negative than the measured ones.", "threshold_shift_of_all_cells_V": {"mean": -0.625, "standard_error": 0.087, "cells": 96, "mean_from_the_stack_with_no_layer": -0.365}, "r2SCAN": {"vacuum_step_hafnia_less_silica_eV": -1.171, "slab_gap_eV": 2.628, "highest_filled_state_shares": {"Si": 0.0, "O": 0.95, "Hf": 0.05, "Hg": 0.0}, "lowest_empty_state_shares": {"Si": 0.02, "O": 0.47, "Hf": 0.04, "Hg": 0.46}, "threshold_shift_V": -0.185, "largest_force_left_eV_per_angstrom": 0.39, "dopants": {"Hg": {"effective_coordination_number": 2.25, "oxygen_bond_angstrom": 2.074, "share_of_its_oxygens_on_Si": 0.56, "share_of_its_oxygens_on_Hf": 0.56}}, "Si_O_Si_bridges": 44, "oxygens_on_one_Si": 8, "O_O_bonds": 0}, "structure_from_the_learned_potentials": {"cell_angstrom": [10.5, 10.5, 28.0], "elements": "Si Si O O O O Si Si O Si Si Si O O Si O O O O O Si Si Si O Si Si O O Si Si O Si O O O O O Si Si O O O O O O O O O O O Si O Si O O O Si O O O Si O O O O O O O O Si Si O O O O O O O O Hf Hf O Hf Hf O O Hf O O Hf Hf O O O Hf O O O O O O O Hf O O Hf Hf Hf Hf O O Hf Hf O O O Hf Hf O O O O O O Hf O O Hf Hf O O O O Hf O O Hf O O O Hf O Hf O O O Hg Hg Hg Hg O O", "tags": "01010001011101111101010101100000111011110001101110110101101000011001101012222211222222211221121212121111111222211221222111212212121221111122111111111111", "positions_angstrom": [[0.085, 1.847, 6.424], [1.046, 8.176, 9.478], [5.733, 1.923, 9.087], [0.127, 2.979, 12.59], [9.48, 2.924, 5.793], [9.494, 8.159, 6.364], [8.336, 3.964, 6.42], [2.215, 8.993, 12.193], [6.788, 7.422, 6.134], [3.348, 4.226, 11.25], [6.875, 1.684, 10.22], [4.436, 3.746, 14.225], [6.843, 3.628, 5.845], [9.684, 9.281, 15.186], [4.448, 7.087, 11.318], [3.704, 3.764, 12.744], [4.142, 5.57, 10.856], [9.356, 9.616, 12.589], [8.656, 5.58, 6.316], [8.383, 7.213, 13.016], [0.212, 9.227, 6.715], [0.249, 4.093, 11.447], [4.4, 2.756, 8.692], [10.15, 5.447, 12.127], [8.275, 7.118, 6.796], [8.646, 7.273, 9.911], [1.442, 9.061, 10.758], [4.267, 8.167, 5.353], [3.259, 9.254, 6.103], [3.869, 7.798, 8.471], [1.657, 8.867, 5.992], [5.261, 3.991, 6.106], [8.275, 1.994, 13.248], [8.113, 5.945, 10.673], [1.186, 8.824, 13.435], [4.216, 2.88, 5.481], [3.142, 7.657, 12.121], [9.865, 2.154, 13.751], [8.575, 5.815, 12.231], [3.703, 3.161, 10.07], [1.594, 2.156, 5.875], [10.28, 0.24, 6.228], [2.362, 7.375, 8.899], [4.671, 7.923, 9.894], [3.048, 10.339, 12.469], [8.092, 7.309, 8.416], [8.358, 1.624, 9.56], [0.214, 7.556, 17.019], [6.752, 2.906, 11.306], [3.715, 9.208, 7.674], [7.187, 3.155, 12.855], [8.027, 8.504, 10.758], [5.203, 6.975, 6.032], [7.832, 4.628, 12.992], [8.313, 3.641, 8.0], [6.849, 9.384, 13.291], [8.051, 8.709, 12.381], [0.012, 2.103, 8.026], [10.284, 7.223, 9.834], [4.516, 6.73, 7.472], [3.172, 1.799, 6.152], [5.078, 5.465, 5.406], [3.427, 1.845, 7.763], [1.767, 4.45, 11.105], [9.986, 3.626, 10.087], [3.462, 0.288, 5.596], [4.916, 3.97, 7.718], [5.706, 7.19, 12.302], [6.623, 0.276, 10.933], [9.313, 2.744, 8.894], [10.388, 9.732, 13.829], [0.502, 9.185, 8.334], [8.024, 0.674, 16.785], [4.33, 4.186, 20.834], [1.854, 2.431, 22.592], [4.663, 5.936, 22.646], [9.912, 2.429, 22.647], [1.854, 5.933, 22.593], [4.346, 5.258, 14.899], [9.492, 5.937, 17.496], [3.22, 9.433, 21.119], [7.103, 9.434, 22.591], [5.808, 7.682, 22.221], [0.556, 4.178, 22.222], [4.33, 0.684, 20.835], [1.802, 7.684, 20.634], [0.555, 7.679, 22.22], [3.004, 7.657, 16.991], [5.437, 7.793, 16.46], [0.558, 0.679, 22.222], [8.471, 9.432, 21.119], [0.236, 0.8, 13.842], [2.86, 0.55, 17.041], [9.582, 0.68, 20.834], [4.147, 2.359, 17.159], [7.053, 7.679, 20.634], [0.006, 0.692, 17.102], [1.854, 9.431, 22.592], [0.507, 9.371, 18.732], [7.104, 5.934, 22.594], [5.663, 2.336, 18.714], [3.008, 9.373, 19.01], [6.751, 4.122, 18.475], [5.384, 4.056, 16.997], [5.676, 6.009, 18.473], [1.634, 7.623, 18.513], [1.58, 4.211, 18.543], [3.219, 5.935, 21.119], [5.805, 0.682, 22.222], [4.662, 9.432, 22.646], [7.1, 2.431, 22.591], [4.147, 9.418, 17.324], [9.583, 9.334, 17.231], [9.913, 5.93, 22.644], [1.803, 4.182, 20.636], [5.355, 0.591, 16.871], [8.469, 2.429, 21.12], [8.47, 5.93, 21.119], [4.66, 2.436, 22.647], [8.228, 9.465, 18.915], [2.947, 2.416, 18.943], [0.42, 5.948, 18.956], [9.58, 4.178, 20.835], [8.19, 2.353, 18.899], [3.22, 2.434, 21.119], [7.052, 0.681, 20.635], [0.441, 2.493, 18.728], [5.805, 4.183, 22.223], [9.529, 2.56, 17.183], [7.05, 4.184, 20.636], [8.173, 5.974, 19.052], [1.803, 0.684, 20.634], [9.581, 7.681, 20.832], [6.846, 7.666, 18.448], [8.209, 7.611, 17.019], [2.994, 5.93, 18.954], [6.785, 0.668, 18.444], [2.882, 4.221, 17.045], [4.331, 7.684, 20.832], [9.912, 9.43, 22.646], [1.491, 0.704, 18.508], [0.172, 4.331, 17.05], [4.189, 5.78, 17.025], [5.672, 9.337, 18.667], [5.949, 3.18, 13.862], [8.177, 4.27, 17.102], [5.616, 7.412, 14.381], [1.261, 5.93, 14.658], [4.836, 0.05, 11.705], [7.333, 0.008, 14.953], [9.737, 2.769, 15.199], [3.859, 2.601, 15.178]]}, "structure_after_r2SCAN": {"cell_angstrom": [10.5, 10.5, 28.0], "elements": "Si Si O O O O Si Si O Si Si Si O O Si O O O O O Si Si Si O Si Si O O Si Si O Si O O O O O Si Si O O O O O O O O O O O Si O Si O O O Si O O O Si O O O O O O O O Si Si O O O O O O O O Hf Hf O Hf Hf O O Hf O O Hf Hf O O O Hf O O O O O O O Hf O O Hf Hf Hf Hf O O Hf Hf O O O Hf Hf O O O O O O Hf O O Hf Hf O O O O Hf O O Hf O O O Hf O Hf O O O Hg Hg Hg Hg O O", "tags": "01010001011101111101010101100000111011110001101110110101101000011001101012222211222222211221121212121111111222211221222111212212121221111122111111111111", "positions_angstrom": [[0.085, 1.847, 6.424], [1.065, 8.196, 9.477], [5.733, 1.923, 9.087], [0.227, 2.92, 12.521], [9.48, 2.924, 5.793], [9.494, 8.159, 6.364], [8.336, 3.964, 6.42], [2.306, 8.818, 12.175], [6.788, 7.422, 6.134], [3.342, 4.145, 11.21], [6.884, 1.691, 10.192], [4.384, 3.504, 14.1], [6.843, 3.628, 5.845], [9.747, 9.093, 15.005], [4.487, 6.959, 11.293], [3.61, 3.53, 12.675], [4.271, 5.414, 10.89], [9.411, 9.454, 12.422], [8.656, 5.58, 6.316], [8.36, 7.154, 12.995], [0.212, 9.227, 6.715], [0.289, 4.09, 11.418], [4.4, 2.756, 8.692], [10.202, 5.41, 12.168], [8.275, 7.118, 6.796], [8.655, 7.242, 9.895], [1.57, 9.06, 10.747], [4.267, 8.167, 5.353], [3.259, 9.254, 6.103], [3.869, 7.798, 8.471], [1.657, 8.867, 5.992], [5.261, 3.991, 6.106], [8.319, 1.955, 13.139], [8.182, 5.886, 10.654], [1.234, 8.615, 13.374], [4.216, 2.88, 5.481], [3.138, 7.424, 12.084], [9.939, 2.007, 13.591], [8.629, 5.765, 12.21], [3.635, 3.075, 10.05], [1.594, 2.156, 5.875], [10.28, 0.24, 6.228], [2.362, 7.375, 8.899], [4.676, 7.843, 9.906], [3.218, 10.055, 12.623], [8.092, 7.309, 8.416], [8.371, 1.615, 9.554], [0.759, 6.85, 16.39], [6.777, 2.938, 11.252], [3.715, 9.208, 7.674], [7.227, 3.135, 12.79], [7.911, 8.424, 10.711], [5.203, 6.975, 6.032], [7.892, 4.587, 12.995], [8.313, 3.641, 8.0], [6.876, 9.336, 13.222], [8.042, 8.634, 12.309], [0.012, 2.103, 8.026], [10.292, 7.272, 9.892], [4.516, 6.73, 7.472], [3.172, 1.799, 6.152], [5.078, 5.465, 5.406], [3.427, 1.845, 7.763], [1.792, 4.516, 11.074], [9.996, 3.638, 10.079], [3.462, 0.288, 5.596], [4.916, 3.97, 7.718], [5.737, 7.114, 12.288], [6.66, 0.297, 10.935], [9.313, 2.744, 8.894], [10.448, 9.563, 13.648], [0.502, 9.185, 8.334], [8.371, 0.358, 16.701], [4.649, 3.814, 20.668], [2.173, 2.059, 22.426], [4.982, 5.564, 22.48], [10.232, 2.057, 22.481], [2.173, 5.561, 22.427], [4.083, 5.051, 14.78], [9.813, 5.514, 17.276], [3.539, 9.061, 20.953], [7.422, 9.062, 22.425], [6.127, 7.31, 22.055], [0.875, 3.806, 22.056], [4.649, 0.312, 20.669], [2.121, 7.312, 20.468], [0.874, 7.307, 22.055], [3.395, 7.322, 16.82], [5.864, 7.404, 16.381], [0.878, 0.307, 22.056], [8.79, 9.06, 20.953], [0.286, 0.631, 13.592], [3.223, 0.195, 16.892], [9.902, 0.308, 20.668], [4.442, 2.029, 17.006], [7.372, 7.307, 20.468], [0.39, 0.374, 16.897], [2.173, 9.059, 22.426], [0.787, 8.862, 18.314], [7.423, 5.562, 22.428], [5.954, 2.026, 18.52], [3.284, 9.005, 18.829], [7.087, 3.783, 18.318], [5.729, 3.784, 16.766], [6.033, 5.668, 18.428], [1.976, 7.232, 18.33], [1.865, 3.796, 18.417], [3.538, 5.563, 20.954], [6.124, 0.31, 22.056], [4.981, 9.06, 22.48], [7.419, 2.059, 22.425], [4.507, 9.086, 17.194], [9.777, 9.136, 17.0], [10.232, 5.558, 22.478], [2.122, 3.81, 20.47], [5.716, 0.245, 16.69], [8.788, 2.057, 20.954], [8.789, 5.558, 20.953], [4.979, 2.064, 22.481], [8.526, 9.153, 18.726], [3.246, 1.999, 18.767], [0.731, 5.625, 18.725], [9.899, 3.806, 20.669], [8.49, 2.013, 18.745], [3.539, 2.062, 20.953], [7.371, 0.309, 20.469], [0.747, 2.092, 18.614], [6.124, 3.811, 22.057], [9.845, 2.184, 17.059], [7.369, 3.812, 20.47], [8.511, 5.6, 18.865], [2.122, 0.312, 20.468], [9.9, 7.309, 20.666], [7.238, 7.325, 18.317], [8.704, 7.276, 16.926], [3.332, 5.606, 18.796], [7.087, 0.346, 18.34], [3.251, 3.855, 17.019], [4.65, 7.312, 20.667], [10.232, 9.058, 22.48], [1.833, 0.314, 18.337], [0.522, 3.9, 16.88], [4.556, 5.44, 17.063], [5.992, 8.985, 18.537], [5.959, 3.207, 13.774], [8.502, 3.925, 16.94], [5.86, 7.225, 14.323], [2.145, 5.917, 15.132], [4.901, -0.073, 11.706], [7.466, -0.074, 14.854], [9.857, 2.466, 15.093], [3.972, 2.304, 15.052]]}, "run_times": ["melt and quench of 2 cells with the learned potential PET-MAD, 64 runs (152 atoms): 1,968 to 5,319 s each on 4 vCPUs (AMD EPYC, Intel Xeon).", "r²SCAN relaxation, 122 runs (152 atoms): 125 to 1,780 s each on 16 vCPUs (AMD EPYC, Intel Xeon).", "HSE06 single point, 4 runs (152 atoms): 335 to 426 s each on 16 vCPUs (AMD EPYC)."]}